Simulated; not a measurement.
{"formula": "Sc2V4Zn3C3", "space_group": "C2/c", "property": "plasma frequency and Fermi velocity", "method": {"name": "r²SCAN", "program": "The DFT code and BoltzTraP2 26.3.1", "known_error": "In our tests on 28 metals, its plasma frequencies missed the measured ones by 13% in the median and were mostly too high, most of all in the magnets Fe and FeSn, at 1.7 and 2.6 times the measured."}, "notes": ["BoltzTraP2 interpolated the bands from 3984 irreducible k-points. The sums over the Fermi surface are at 300 K, without spin–orbit coupling. The plasma frequency is Drude's, unscreened. All electrons are taken to have one mean free path λ, which isn't calculated. Correlations that make electrons heavier are left out."], "values": {"plasma_frequency_eV": 2.21, "rms_fermi_velocity_1e5_m_per_s": 2.11, "resistivity_times_mean_free_path_1e-16_ohm_m2": 22.8, "lowest_plasma_frequency_eV": 1.84, "highest_plasma_frequency_eV": 2.61, "resistivity_times_mean_free_path_along_best_axis_1e-16_ohm_m2": 16.9, "resistivity_times_mean_free_path_along_worst_axis_1e-16_ohm_m2": 32.3}, "structure": {"cell": {"a": 9.048, "b": 5.227, "c": 13.449, "beta": 103.28}, "sites": [["Sc", "8f", 0.0413, 0.0793, 0.8886], ["V", "8f", 0.1089, 0.4058, 0.0762], ["V", "8f", 0.2296, 0.4212, 0.4236], ["Zn", "4e", 0, 0.4275, 0.25], ["Zn", "8f", 0.2446, 0.1592, 0.2514], ["C", "4c", 0.25, 0.25, 0], ["C", "8f", 0.0867, 0.2604, 0.5]], "relaxed_in": "r²SCAN", "starting_structure": "a calculated one from the Open Quantum Materials Database"}, "ground_state": {"method": "r²SCAN", "program": "dft", "energy_above_hull_meV_per_atom": 0, "magnetic_order": "none"}, "notes_on_the_results": {"notes": ["The plasma frequency is 2.61 eV at 17° from [10−1], 2.11 at 6° from [101] and 1.84 along b, with a root mean square of 2.21. On their own k-mesh, these sums have 0.54 states per eV and atom at the Fermi level.", "The resistivity times λ is 16.9 × 10⁻¹⁶ Ω m² at 16° from [10−1], 24.2 at 7° from [101] and 32.3 along b, with a harmonic mean of 22.8."]}, "run_times": {"this_property": ["r²SCAN single point with band energies, 13 runs (24 atoms, 160 k-points): from 28 s (bands at 70 k-points) to 3.1 min (bands at 996 k-points) on 16 vCPUs, summing to 19 min.", "BoltzTraP2, band interpolation and Boltzmann transport, 4 runs (24 atoms): from 3 s (8 bands, 70 irreducible k-points) to 9 s (10 bands, 1,469 irreducible k-points) on 4 vCPUs (AMD EPYC), summing to 19 s.", "BoltzTraP2, band interpolation and Boltzmann transport (24 atoms, 10 bands, 3,984 irreducible k-points): 87 s on 32 vCPUs (AMD EPYC).", "Together these used 5.9 vCPU-hours."]}}